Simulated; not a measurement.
{"formula": "Ca2Al2Hf2O9", "space_group": "Pbcn", "property": "point defect", "of": {"defect": "Mg on Al's site"}, "method": {"name": "HSE06 supercell at one k-point, with the atoms held where r²SCAN left them after a search in PBEsol, and corrected for its size", "program": "VASP 6.6.1, with our DFT code for the band gap and the permittivities, and pydefect 0.10.1 for the correction", "known_error": "Only two deep acceptors' levels were checked, which were 0.06 and 0.13 eV deeper than measured; it binds localised holes less deeply than our study in r²SCAN, by up to 2 eV in the widest gaps."}, "notes": ["Charges from +3 to −1 were calculated, in a supercell of 120 atoms whose images lie 10.6 Å apart. There, at one mean-value k-point, away from Γ, VASP relaxed 18 defect structures with PBEsol, and then, with r²SCAN, the best at each charge that the defect held. A relaxation stops, often at its first step in the second functional, once it is predicted to gain under 4 meV more in the first or 8 meV in the second, and that gain is counted. One that runs out of steps may have up to 50 meV left. The size correction (after Kumagai and Oba) uses a static permittivity of 10.1 to 13.8 by axis.", "VASP then ran HSE06 on four of the defect's structures and on the perfect cell, with the atoms held. Those are the states that were stable in r²SCAN or might become so, and the hybrid hasn't tested any other charge. The valence-band top is the perfect cell's highest level, moved by r²SCAN's step from its k-point to the true top, and the gap of 6.8 eV is HSE06's by our DFT code. These values leave out spin–orbit coupling, which hardly changes the ground state's gap.", "Only the nearest neighbours are listed, so longer bonds may be left out.", "The remaining notes are on the crystal's structure and ground state.", "The gap in r²SCAN is typically 20 to 30% too narrow, by our tests."], "caution": "Some of these results are doubtful; see the notes after them.", "structure": {"cell": {"a": 9.074, "b": 5.53, "c": 14.904}, "sites": [["Ca", "8d", 0.0643, 0.1392, 0.1442], ["Al", "8d", 0.1586, 0.3073, 0.528], ["Hf", "8d", 0.1537, 0.3587, 0.8326], ["O", "4c", 0, 0.4816, 0.25], ["O", "8d", 0.0125, 0.2318, 0.9266], ["O", "8d", 0.1636, 0.3108, 0.4095], ["O", "8d", 0.1645, 0.0309, 0.7724], ["O", "8d", 0.2279, 0.4227, 0.0723]], "relaxed_in": "r²SCAN", "starting_structure": "a guess, made by putting other elements into another crystal's structure, and relaxing or resizing it with learned potentials"}, "values": {"host_band_gap_eV": 6.84, "stable_charges": null, "transition_levels": [{"charges": "+2/-1", "above_valence_band_eV": null, "below_conduction_band_eV": null}]}, "ground_state": {"method": "r²SCAN", "program": "our DFT code", "energy_above_hull_meV_per_atom": 0, "magnetic_order": "none"}, "notes_on_the_results": {"notes": ["As the Fermi level rises through the gap, the defect's charge seems to go from +2 to −1. (+2/−1) isn't settled: at a charge of +1, a further electron may well be held like the one before it, but this method can't show by how much. Whatever that state's energy, the charges +2 and 0 cross 1.18 eV above the valence-band top and 5.66 eV below the conduction-band bottom. The charge of −1 may not be stable at all, since the state at a charge of +1 may lie lower.", "Counting from the valence-band top, the study from r²SCAN's energies, in the same gap, has (+2/0) unsettled at 0.69 eV; (0/−1) at 1.55 eV. That study's energy at a charge of 0 isn't plain r²SCAN's, whose self-interaction tends to spread a carrier. The trapped hole's energy is taken from its orbital, as calculated in the same structure without that carrier.", "At a charge of −1, it has 4 O at 1.89 to 1.92 Å, where Al had 4 O at 1.76 Å. At a charge of +2, with one unpaired electron and 95% of the atoms' spin on two O, it has 4 O at 1.86 to 2.05 Å, where Al had 4 O at 1.76 Å (of which 1 O is now 2.65 Å away), and lies 1.2 Å off the site, and one O atom has moved 1.1 Å off its site, and two O have formed a bond of 1.36 Å.", "At a charge of +2, HSE06 leaves a force of 1.8 eV/Å, net of any in the perfect cell, on an atom, so that state might gain up to some tenths of an eV by relaxing. With self-interaction taken out, the study in r²SCAN traps a hole 1.55 eV from the valence-band top, at a charge of 0. Methods can differ by half an eV or more on such a carrier, even on one structure.", "These further numbers aren't settled. By HSE06's own states, at +2, 0 and −1, (+2/−1) lies 1.08 eV above the valence-band top.", "HSE06 often makes so wide a gap too narrow, by a few tenths of an eV or, in the widest, by over 2 eV, so levels may lie further from one edge or both than is given, and one just inside the true gap may be missed."]}, "run_times": {"this_property": ["Our DFT code, HSE06 single point with band energies (60 atoms, 8 k-points, bands at 2 k-points): 2.5 min on 32 vCPUs (AMD EPYC).", "Our DFT code, r²SCAN single point with band energies (60 atoms, 30 k-points, bands at 4 k-points): 24 s on 16 vCPUs (Intel Xeon).", "Our DFT code, r²SCAN DFPT Γ-point phonons, permittivity and Born charges with their ground state (60 atoms, 12 k-points, further k-points of its own for the field's response): 6.5 min on 16 vCPUs (Intel Xeon).", "pydefect, finite-size charge corrections, 29 runs: 2 to 6 s each on 4 vCPUs, summing to 81 s.", "Its runs, timed or not, include those on the perfect crystal, and the semilocal search for the defect's structures."]}}